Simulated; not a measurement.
{"what": "The passage of one Pd atom through monolayer 1T-ZrS₂ with two S vacancies, one in each face and as close as they can be.", "series": ["Metals through monolayer 1T-ZrS₂ with two S vacancies, one in each face and as close as they can be (the metal changes)", "Pd through openings in monolayer 1T-ZrS₂ (the opening changes)", "Pd through sheets with two chalcogen vacancies, one in each face and as close as they can be (the sheet changes)"], "method": "Plane-wave PAW DFT in our DFT code, with a smooth cutoff about 390 eV, Gaussian smearing of 0.01 eV, a dipole correction and a search for lower electronic states at each minimum and top. Structures, and every value that names no other method, are from r²SCAN+rVV10 on Γ alone, at its own lattice constant. The values of HSE06+rVV10, rev-vdW-DF2, RPBE are single points at those structures, and not their own minima or saddles. HSE06's rVV10 has our DFT code's own fitted damping. RPBE has no dispersion. Each value under energies includes the change that r²SCAN+rVV10 gave on a Γ-centred 3×3 k-mesh. The periodic cell is neutral, with one guest, and the sheet free-standing, with no substrate, metal film or field. Energies are static, with no zero-point or thermal terms, and with collinear spin and no spin–orbit coupling.", "search": "The learned potential PET-MAD-S 1.6 proposed the structures: it dropped the atom on up to ten spots of each face (or of one, where they're alike) and put it at 16 random places in the sheet, all within 3.4 Å of the defect's middle, and relaxed 5 ways through, of which 2 had their minima relaxed in DFT. The minima and tops given here were then relaxed in r²SCAN+rVV10, with every atom free and the cell fixed, the tops by a climbing elastic band. The atom was also dropped into the widest channel in r²SCAN+rVV10 itself. The path is the lowest over all those hops, which may be joined through copies by symmetry. Hops that looked far lower than the highest weren't climbed. No path was tried on which the atom stays behind in place of one of the sheet's, so a lower route may exist. The landings and the path were chosen on the coarser k-mesh. In choosing the deepest minimum, one more within 0.15 eV of the lowest was also compared on the finer one.", "lab_check": "The barriers are unchecked, as we found no measured one for a metal's passage through a known opening. Against related measurements, mostly on supported sheets or bulk crystals, r²SCAN+rVV10 missed two of our marks. Taking a top under the free atom's energy plus 0.3 eV as passable, it gave 4 of 5 reported outcomes (3 of them inferred with DFT's help), but not the only one that was blocked, Au at bilayer silica. For K on graphene it gave a binding 46% (0.46 eV) stronger, and a height just over 7% lower, than those on graphite, against marks of 25% and 7%. It met our marks on 6 bond lengths in graphene's holes (1.2% off on average; 4 are EXAFS fits of N-doped carbon powders) and on adatoms' sites and magnetism (5 of 6 right, but not Co's site).", "known_errors": "The search can miss a lower path or minimum. A second one, with other random starts and twice the effort, moved 5 of 58 random cases' barriers by over 0.1 eV: one down by 0.4 eV (53%), and four up by 8 to 14%. Another learned potential led DFT to a barrier over 0.1 eV lower in 2 of 27 (by 4 to 5%), and to such a deeper minimum in 1 of 28 (by 7% of its binding). Cells about twice as large moved 10 barriers by 0.05 eV on average (1.5% of their mean, but 45% of the smallest), and their binding energies by up to 7%, though the cases that depend most on the k-mesh weren't among them. In 4 cases VASP, on the same structures, differed by up to 0.02 eV in the barrier (at most 8%) and up to 0.13 eV in the binding energy (29% of that one).", "definitions": "A minimum counts if the guest has pulled none of the sheet's atoms from its place and lies within 4.2 Å of the defect's axis, or else only where no other was found. A landing is the lowest such one that an atom dropped from that side relaxed into, which can lie within the sheet, or at which the proposed paths stopped at over 1.9 Å from the middle on that side, if the way from there has the same top. A barrier is the path's top over that landing, so it leaves out the energy to get away again afterwards. The binding energy is the free atom's and the empty sheet's, less that of the deepest minimum that counts, which needn't lie on the path. A height is over the sheet's middle plane, as that lies about the atom. The solid metal is fcc Pd.", "empty_sheet": {"cell": "Zr16S30", "unstrained_lattice_constant_A": 3.678, "faces_are_alike": true, "widest_straight_channel_radius_to_the_nuclei_A": 2.24, "cell_moment_muB": {"r²SCAN+rVV10": 2.0, "HSE06+rVV10": 2.0, "rev-vdW-DF2": 2.0, "RPBE": 2.0}, "about_the_moments": "On the finer k-mesh r²SCAN+rVV10 gives the cell 2.22 μB, so these moments, and the splitting of any levels, come partly from the coarser one.", "highest_filled_and_lowest_empty_level_from_the_upper_vacuum_eV": {"r²SCAN+rVV10": [-5.22, -5.12], "HSE06+rVV10": [-5.25, -4.98]}, "about": "This is the lowest form that was found from starts near the plain cut. One whose atoms have hopped to other sites could be lower.", "largest_move_as_the_opening_relaxed_A": 0.41}, "free_atom_moment_muB": {"r²SCAN+rVV10": 0.0, "HSE06+rVV10": 0.0, "rev-vdW-DF2": 0.0, "RPBE": 0.0}, "energies": {"barrier_from_above_eV": {"r²SCAN+rVV10": 1.11, "HSE06+rVV10": 1.06, "rev-vdW-DF2": 1.01, "RPBE": 1.19}, "binding_energy_eV": {"r²SCAN+rVV10": 4.89, "HSE06+rVV10": 4.4, "rev-vdW-DF2": 4.45, "RPBE": 3.5}, "top_over_the_free_atom_eV": {"r²SCAN+rVV10": -3.76, "HSE06+rVV10": -3.27, "rev-vdW-DF2": -3.5, "RPBE": -2.38}, "top_over_the_deepest_minimum_eV": {"r²SCAN+rVV10": 1.13, "HSE06+rVV10": 1.13, "rev-vdW-DF2": 0.95, "RPBE": 1.11}, "deepest_minimum_over_the_solid_metal_eV": {"r²SCAN+rVV10": -0.45}, "top_over_the_solid_metal_eV": {"r²SCAN+rVV10": 0.68}, "deepest_minimum_over_an_adatom_on_the_perfect_sheet_eV": {"r²SCAN+rVV10": -0.95, "HSE06+rVV10": -0.9, "rev-vdW-DF2": -0.77, "RPBE": -0.69}, "top_over_an_adatom_on_the_perfect_sheet_eV": {"r²SCAN+rVV10": 0.19, "HSE06+rVV10": 0.23, "rev-vdW-DF2": 0.18, "RPBE": 0.42}}, "agreement": {"barrier_from_above": "The 4 functionals span 0.18 eV (16% of r²SCAN+rVV10's value), and agree on the sign.", "binding_energy": "The 4 functionals span 1.39 eV (28% of r²SCAN+rVV10's value), and agree on the sign.", "top_over_the_free_atom": "The 4 functionals span 1.38 eV (37% of r²SCAN+rVV10's value), and agree on the sign."}, "rates": {"about": "log₁₀ of the passages a second of an atom at the upper landing, by Arrhenius's law with an assumed, and not calculated, attempt frequency of 10¹³ per second. It leaves out getting away on the far side, and the atom's leaving by easier ways.", "at_100_C": {"r²SCAN+rVV10": -2.0, "HSE06+rVV10": -1.3, "rev-vdW-DF2": -0.6, "RPBE": -3.1, "spread_in_decades": 2.4}, "at_400_C": {"r²SCAN+rVV10": 4.7, "HSE06+rVV10": 5.1, "rev-vdW-DF2": 5.4, "RPBE": 4.1, "spread_in_decades": 1.3}}, "landing_from_above": {"height_A": 1.53, "nearest_neighbours_A": {"Zr": [2.65, 2.66, 2.74]}, "guest_hirshfeld_moment_muB": 0.0, "guest_bader_charge_e": -0.82, "largest_move_of_a_sheet_atom_A": 0.33, "cell_moment_muB": {"r²SCAN+rVV10": 0.0, "HSE06+rVV10": 0.0, "rev-vdW-DF2": 0.0, "RPBE": 0.0}, "highest_filled_and_lowest_empty_level_from_the_upper_vacuum_eV": {"r²SCAN+rVV10": [-5.16, -5.04], "HSE06+rVV10": [-5.19, -4.89]}}, "deepest_minimum": {"height_A": 1.17, "nearest_neighbours_A": {"S": [2.47, 2.47], "Zr": [2.6, 2.6, 2.87]}, "guest_hirshfeld_moment_muB": 0.01, "guest_bader_charge_e": -0.78, "largest_move_of_a_sheet_atom_A": 0.27, "cell_moment_muB": {"r²SCAN+rVV10": 2.0, "HSE06+rVV10": 2.0, "rev-vdW-DF2": 2.0, "RPBE": 2.0}, "about_the_moments": "On the finer k-mesh r²SCAN+rVV10 gives the cell 1.76 μB, so these moments, and the splitting of any levels, come partly from the coarser one.", "highest_filled_and_lowest_empty_level_from_the_upper_vacuum_eV": {"r²SCAN+rVV10": [-5.27, -5.12], "HSE06+rVV10": [-5.31, -4.98]}}, "top_of_the_path": {"height_A": -0.23, "nearest_neighbours_A": {"Zr": [2.52, 2.52, 2.66]}, "guest_hirshfeld_moment_muB": 0.02, "guest_bader_charge_e": -0.73, "largest_move_of_a_sheet_atom_A": 0.21, "cell_moment_muB": {"r²SCAN+rVV10": 0.0, "HSE06+rVV10": 0.0, "rev-vdW-DF2": 0.0, "RPBE": 0.0}, "about_the_moments": "On the finer k-mesh r²SCAN+rVV10 gives the cell 0.9 μB, so these moments, and the splitting of any levels, come partly from the coarser one.", "highest_filled_and_lowest_empty_level_from_the_upper_vacuum_eV": {"r²SCAN+rVV10": [-5.32, -5.19], "HSE06+rVV10": [-5.37, -5.06]}, "energy_of_bending_the_sheet_alone_eV": 0.37}, "path": {"about": "From above to below, in r²SCAN+rVV10, without the finer mesh. Energies count from the landing from above, and the images' include the smearing's entropy.", "steps": [{"minimum_eV": 0.0, "height_A": 1.53, "nearest_neighbours_A": {"Zr": [2.65, 2.66, 2.74]}}, {"hop": "climbed", "top_eV": 1.18, "images_height_A": [1.53, 1.38, 1.24, 1.15, 0.93, 0.47, -0.23, -1.09, -1.53], "images_eV": [0.0, 0.08, 0.19, 0.1, 0.19, 0.67, 1.19, 0.43, 0.0], "images_cell_moment_muB": [0, 0, 0, 0, 0, 0, 0, 0, 0], "its_dips_relaxed": [{"minimum_eV": 0.07, "height_A": 1.17, "nearest_neighbours_A": {"S": [2.47, 2.47], "Zr": [2.6, 2.6, 2.87]}}]}, {"minimum_eV": 0.0, "height_A": -1.53, "nearest_neighbours_A": {"Zr": [2.65, 2.66, 2.74]}}], "crosses_this_far_from_the_axis_A": 0.9, "higher_paths_tops_eV": [1.27]}, "structures": {"about": "Cartesian positions in Å, from r²SCAN+rVV10, of the guest and of 24 of the sheet's atoms about its way.", "cell": [[14.714, 0.0, 0.0], [-7.357, 12.742, 0.0], [0.0, 0.0, 17.0]], "empty": ["Zr -1.08 1.88 0.00", "Zr -2.81 4.87 0.00", "S -0.90 3.76 1.49", "S -2.80 2.66 -1.49", "Zr 2.81 -4.87 0.00", "Zr 1.08 -1.88 0.00", "S 2.80 -2.66 1.49", "S 0.90 -3.76 -1.49", "Zr 3.03 1.75 -0.27", "S 4.54 0.57 1.35", "S 2.62 -0.50 -1.39", "Zr 0.93 4.80 -0.05", "S 2.76 3.65 1.35", "S 0.88 2.52 -1.39", "Zr 4.62 -1.59 -0.05", "S -4.75 -2.74 1.58", "Zr -4.62 1.59 0.05", "S -2.62 0.50 1.38", "S -4.54 -0.57 -1.35", "S -4.58 3.71 1.49", "Zr -0.93 -4.80 0.05", "Zr -3.03 -1.75 0.27", "S -0.88 -2.52 1.39", "S -2.76 -3.65 -1.35"], "landing_from_above": ["Pd 0.88 0.51 1.53", "Zr -0.90 1.88 0.11", "Zr -2.81 4.84 -0.05", "S -0.90 3.81 1.51", "S -2.74 2.63 -1.41", "Zr 2.79 -4.85 -0.05", "Zr 1.17 -1.72 0.11", "S 2.85 -2.69 1.51", "S 0.91 -3.69 -1.41", "Zr 2.76 1.60 -0.13", "S 4.54 0.51 1.39", "S 2.71 -0.57 -1.49", "Zr 0.96 4.84 -0.10", "S 2.72 3.68 1.39", "S 0.87 2.63 -1.49", "Zr 4.67 -1.59 -0.10", "S -4.76 -2.75 1.61", "Zr -4.59 1.59 0.03", "S -2.62 0.50 1.39", "S -4.52 -0.57 -1.35", "S -4.58 3.72 1.46", "Zr -0.92 -4.77 0.03", "Zr -3.04 -1.75 0.29", "S -0.88 -2.52 1.39", "S -2.75 -3.63 -1.35"], "deepest_minimum": ["Pd -0.53 -0.31 1.21", "Zr -1.03 1.91 -0.05", "Zr -2.82 4.87 -0.05", "S -0.91 3.79 1.45", "S -2.87 2.66 -1.50", "Zr 2.81 -4.88 -0.05", "Zr 1.14 -1.84 -0.05", "S 2.83 -2.68 1.45", "S 0.87 -3.81 -1.50", "Zr 2.90 1.68 -0.22", "S 4.51 0.53 1.36", "S 2.69 -0.55 -1.47", "Zr 0.93 4.84 -0.08", "S 2.71 3.64 1.36", "S 0.87 2.60 -1.47", "Zr 4.66 -1.61 -0.08", "S -4.71 -2.72 1.62", "Zr -4.60 1.61 0.06", "S -2.79 0.65 1.55", "S -4.46 -0.58 -1.29", "S -4.58 3.76 1.46", "Zr -0.91 -4.79 0.06", "Zr -2.91 -1.68 0.38", "S -0.83 -2.74 1.55", "S -2.74 -3.57 -1.29"], "top_of_the_path": ["Pd -0.77 -0.44 -0.26", "Zr -1.11 2.05 -0.12", "Zr -2.83 4.89 0.05", "S -0.89 3.82 1.53", "S -2.92 2.77 -1.53", "Zr 2.82 -4.90 0.05", "Zr 1.22 -1.98 -0.12", "S 2.86 -2.68 1.53", "S 0.94 -3.92 -1.54", "Zr 2.97 1.72 -0.33", "S 4.50 0.59 1.34", "S 2.74 -0.54 -1.47", "Zr 0.93 4.83 -0.03", "S 2.76 3.60 1.34", "S 0.90 2.64 -1.46", "Zr 4.65 -1.61 -0.03", "S -4.76 -2.75 1.64", "Zr -4.62 1.58 -0.01", "S -2.69 0.60 1.35", "S -4.56 -0.60 -1.35", "S -4.59 3.70 1.48", "Zr -0.94 -4.80 -0.02", "Zr -3.03 -1.75 0.29", "S -0.82 -2.63 1.35", "S -2.80 -3.65 -1.35"]}, "run_times": ["relaxation with r²SCAN+rVV10 in our DFT code (3 atoms): 7 s on 8 vCPUs (AMD EPYC).", "starting structures, relaxed by the learned potential PET-MAD-S 1.6 (46 atoms): 48 s on 4 vCPUs (AMD EPYC).", "r²SCAN+rVV10 relaxations in our DFT code, with searches for lower electronic states, 25 runs (46 to 47 atoms): 158 to 675 s each on 16 vCPUs (AMD EPYC, Intel Xeon, Intel Xeon 6975P-C).", "a search for resting places and paths, by the learned potential PET-MAD-S 1.6 (47 atoms): 324 s on 8 vCPUs (Intel Xeon).", "r²SCAN+rVV10 climbing elastic band in our DFT code, with a search for lower electronic states at its top, 2 runs (47 atoms): 334 to 384 s each on 16 vCPUs (AMD EPYC, Intel Xeon).", "single points in our DFT code, with searches for lower electronic states, by r²SCAN+rVV10, rev-vdW-DF2, RPBE, 5 runs (1 to 47 atoms): 144 to 805 s each on 16 vCPUs (AMD EPYC, Intel Xeon 6975P-C).", "HSE06+rVV10 single point in our DFT code, started from r²SCAN+rVV10's, with searches for lower electronic states, 4 runs (1 to 47 atoms): 21 to 45 s each on one H200.", "HSE06+rVV10 single point in our DFT code, started from r²SCAN+rVV10's, with searches for lower electronic states (47 atoms): 29 s on one H100.", "single points in our DFT code, with searches for lower electronic states, by r²SCAN+rVV10 (46 atoms): 86 s on 16 vCPUs (AMD EPYC).", "r²SCAN+rVV10 relaxation of the solid metal in our DFT code (1 atoms): 17 s on 8 vCPUs (AMD EPYC)."]}